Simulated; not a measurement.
{"formula": "La2Mg6Sn3", "space_group": "P-62m", "property": "plasma frequency and Fermi velocity", "method": {"name": "r²SCAN", "program": "The DFT code and BoltzTraP2 26.3.1", "known_error": "In our tests on 28 metals, its plasma frequencies missed the measured ones by 13% in the median and were mostly too high, most of all in the magnets Fe and FeSn, at 1.7 and 2.6 times the measured."}, "notes": ["BoltzTraP2 interpolated the bands from 80 irreducible k-points. The sums over the Fermi surface are at 300 K, without spin–orbit coupling. The plasma frequency is Drude's, unscreened. All electrons are taken to have one mean free path λ, which isn't calculated. Correlations that make electrons heavier are left out."], "structure": {"cell": {"a": 8.585, "c": 4.563}, "sites": [["La", "2c", "1/3", "2/3", 0], ["Mg", "3f", 0.1982, 0, 0], ["Mg", "3g", 0.7191, 0, 0.5], ["Sn", "3g", 0.3924, 0, 0.5]], "relaxed_in": "r²SCAN", "starting_structure": "a calculated one from the Open Quantum Materials Database"}, "values": {"plasma_frequency_eV": 1.6, "rms_fermi_velocity_1e5_m_per_s": 3.83, "resistivity_times_mean_free_path_1e-16_ohm_m2": 76.7, "lowest_plasma_frequency_eV": 1.49, "highest_plasma_frequency_eV": 1.8, "resistivity_times_mean_free_path_along_best_axis_1e-16_ohm_m2": 64.3, "resistivity_times_mean_free_path_along_worst_axis_1e-16_ohm_m2": 85.0}, "ground_state": {"method": "r²SCAN", "program": "dft", "energy_above_hull_meV_per_atom": 25, "magnetic_order": "none"}, "notes_on_the_results": {"notes": ["The plasma frequency is 1.49 eV in the ab plane and 1.80 along c, with a root mean square of 1.60. On their own k-mesh, these sums have 0.18 states per eV and atom at the Fermi level.", "The resistivity times λ is 85.0 × 10⁻¹⁶ Ω m² in the ab plane and 64.3 along c, with a harmonic mean of 76.7."]}, "run_times": {"this_property": ["r²SCAN single point with band energies (11 atoms, 225 k-points, bands at 42 k-points): 31 s on 4 vCPUs (AMD EPYC).", "r²SCAN single point with band energies, 2 runs (11 atoms, 225 k-points): 13 s (bands at 80 k-points) and 29 s (bands at 320 k-points) on 16 vCPUs (AMD EPYC).", "BoltzTraP2, band interpolation and Boltzmann transport, 2 runs (11 atoms): 3 s (5 bands, 42 irreducible k-points) and 3 s (4 bands, 80 irreducible k-points) on 4 vCPUs (AMD EPYC).", "Together these used 14 vCPU-minutes."]}}